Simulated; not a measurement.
{"formula": "La2RhPd3Sn2", "space_group": "P3m1", "property": "Mössbauer parameters", "of": {"nucleus": "119Sn"}, "method": {"name": "r²SCAN", "program": "dft", "known_error": "In our tests its isomer shifts missed 27 measured ones by 0.12 mm/s on average, and its splittings were typically a quarter off, and too large for tin(II)."}, "notes": ["The parameters are for atoms at rest. Velocities are for the γ ray of 23.87 keV. The splitting has the sign of eQVzz, for the excited level's tabulated quadrupole moment Q of −132 mb (Stone, IAEA, INDC(NDS)-0833, 2021). A site's number counts its element's sites in the structure's order.", "The isomer shift is against CaSnO₃ or SnO₂, from the density at the nucleus by a straight line that is fitted to the measured shifts of 27 sites. How well it ranks similar crystals hasn't been tested.", "Spin–orbit coupling is left out, which can move the gradients at and beside Sn. In our tests it moved some heavy elements' by next to nothing, and Bi's in Bi₂Se₃ by over half."], "values": {"sites": {"Sn1": {"isomer_shift_mm_per_s": 1.66, "quadrupole_splitting_mm_per_s": -1.33, "Vzz_1e21_V_per_m2": 16.1, "asymmetry": 0, "Vzz_axis": "along c"}, "Sn2": {"isomer_shift_mm_per_s": 1.68, "quadrupole_splitting_mm_per_s": -0.98, "Vzz_1e21_V_per_m2": 11.8, "asymmetry": 0, "Vzz_axis": "along c"}}, "mean_isomer_shift_mm_per_s": 1.67}, "structure": {"cell": {"a": 4.618, "c": 9.493}, "sites": [["La", "1a", 0, 0, 0], ["La", "1b", "1/3", "2/3", 0.4908], ["Rh", "1a", 0, 0, 0.3119], ["Pd", "1a", 0, 0, 0.6758], ["Pd", "1b", "1/3", "2/3", 0.1701], ["Pd", "1b", "1/3", "2/3", 0.8219], ["Sn", "1c", "2/3", "1/3", 0.2566], ["Sn", "1c", "2/3", "1/3", 0.749]], "relaxed_in": "r²SCAN", "starting_structure": "a calculated one from the Open Quantum Materials Database"}, "ground_state": {"method": "r²SCAN", "program": "dft", "energy_above_hull_meV_per_atom": 37, "magnetic_order": "none"}, "notes_on_the_results": {"notes": ["By Löwdin's projections, Sn1's valence shell holds 1.35 s and 2.83 p electrons, of which the p orbital along the axis of Vzz holds 0.87 electrons, and the two across it 0.98 each on average; Sn2's valence shell holds 1.37 s and 2.92 p electrons, of which the p orbital along the axis of Vzz holds 0.92 electrons, and the two across it 1.00 each on average. These counts move charge from anions to cations, so they compare only between sites with like neighbours, and to about 0.03 electron. In our tests an imbalance of under 0.2 electron followed the gradient poorly. In a few test crystals an s electron was worth about +3.6 mm/s of shift, and a p electron −0.4."]}, "run_times": {"this_property": ["r²SCAN single point with electric field gradients, 2 runs (8 atoms): 15 s (1,125 k-points) and 38 s (2,916 k-points) on 16 vCPUs (AMD EPYC).", "r²SCAN single point (8 atoms, 576 k-points): 44 s on 4 vCPUs (AMD EPYC).", "Together these used 17 vCPU-minutes."]}}